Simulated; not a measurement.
{"formula": "Li2TaO3", "space_group": "Fddd", "property": "orbital make-up of the electronic states", "method": {"name": "r²SCAN, with Löwdin's projections of the states", "program": "our DFT code", "known_error": "In our tests on 61 crystals, our DFT code and VASP agreed within 0.05 eV on a centre and 1 point on a share nine times in ten, but another choice of orbitals often changes a share by 10 to 60% of itself, and typically moves a centre by 0.1 eV, or by 0.3 for an early metal's d and 0.7 for a metal's p."}, "notes": ["Our DFT code projects the states on free atoms' orbitals, made orthogonal by Löwdin's method, and our own script averages over energy, so counts and shares are approximate.", "A shell's centre is the mean energy of the middle 80% of its filled states, over all its element's atoms, and its marks are the means around their 10% and 90% points. Its count includes its share of the bonds, so a formally empty shell has one too.", "What a shell has below the lowest energy that is counted, as in the 2s bands of N, O and F, is left out, so its count can be short.", "Energies are from the valence-band top, and states are counted down to −12 eV. A shell may have gaps between its marks, so its centre is a mean and needn't be a level. Weight in a distant band can pull a mark far out, and the centre too.", "The shares of the highest filled and the lowest empty state are means over any states that are degenerate with them. Those within 0.3 eV can differ, since a flatter band nearby can outweigh that state.", "The rest of the states lies in shells that aren't named, such as most elements' outer s, or in no orbital, as between the atoms. Most metals' empty p shells aren't projected on, so their neighbours' counts and shares take in part of that weight.", "These states are calculated without spin–orbit coupling, which would split Ta 5d."], "values": {"filled_shells": {"Ta 5d": {"electrons_per_atom": 2.8, "centre_eV": -5.19, "lower_mark_eV": -7.7, "upper_mark_eV": -0.3}, "O 2p": {"electrons_per_atom": 5.1, "centre_eV": -5.56, "lower_mark_eV": -7.4, "upper_mark_eV": -4.1}}, "shares_within_0.3_eV_of_the_valence_band_top_percent": {"Ta 5d": 77, "O 2p": 20, "the rest": 3}, "shares_within_0.3_eV_of_the_conduction_band_bottom_percent": {"Ta 5d": 66, "O 2p": 26, "the rest": 8}, "shares_of_the_highest_filled_state_percent": {"Ta 5d": 78, "O 2p": 20, "the rest": 2}, "shares_of_the_lowest_empty_state_percent": {"Ta 5d": 65, "O 2p": 25, "the rest": 10}}, "structure": {"origin_choice": 2, "cell": {"a": 6.141, "b": 8.515, "c": 17.503}, "sites": [["Li", "16g", 0.125, 0.125, 0.0472], ["Li", "16g", 0.125, 0.125, 0.3699], ["Ta", "16g", 0.125, 0.125, 0.5498], ["O", "16e", 0.3645, 0.125, 0.125], ["O", "32h", 0.1239, 0.3551, 0.7125]], "relaxed_in": "r²SCAN", "starting_structure": "a calculated one from the Alexandria database"}, "ground_state": {"method": "r²SCAN", "program": "our DFT code", "energy_above_hull_meV_per_atom": 103, "magnetic_order": "none"}, "notes_on_the_results": {"notes": ["The remaining notes are on the crystal's structure and ground state.", "At its size, the gap in r²SCAN is typically 20 to 40% too narrow, by our tests, and can be under half the real one."]}, "run_times": {"this_property": ["Our DFT code, r²SCAN single point with density of states (24 atoms, 6×6×6 k-mesh, 12×12×12 k-mesh for the density of states): 35 s on 16 vCPUs (AMD EPYC)."]}}